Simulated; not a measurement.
{"formula": "RhS2", "space_group": "Pa-3", "property": "phonon spectrum", "method": {"name": "harmonic phonons by finite displacements in r²SCAN", "program": "The DFT code for the forces and phonopy 4.13 for the interpolation, with our own scripts for the force constants and sums", "known_error": "In our tests on crystals that r²SCAN makes magnetic metals, the highest optical frequency at Γ, without any longitudinal shift, was typically 4% from the measured one and at worst 19% (12 crystals), but it gave a stable ferromagnet (hcp Co) a large imaginary mode in two programs."}, "notes": ["The force constants are from frozen waves at 8 distinct wavevectors, on a superlattice that is at least 11 Å across.", "Its magnetic state has less symmetry than its space group, as has any distortion that comes with it, which can split modes, and where it makes two kinds of one named point, the softer is listed.", "The electrons are smeared by 0.15 eV, which weakens any anomaly that comes from the Fermi surface.", "The sums over the modes are given whether or not the crystal survives to each temperature, and leave out anharmonicity, thermal expansion, the electrons' part and the spins' part.", "The k-points can move a metal's low modes far: in our tests a denser mesh raised one by half in one metal, and made a large imaginary one real in another.", "The spectrum is that of this magnetic state, and weak moments that the real metal lacks could hide an instability.", "An instability that the Fermi surface causes between the calculated wavevectors could be missed, as could a weak one to a uniform strain.", "The Debye temperature is that of a Debye spectrum with the same mean frequency, and can lie far from the usual one, which rests on the sound waves.", "The dispersion's lines are in the reciprocal axes of the conventional cell, and run from Γ up to the wave that doubles the primitive cell. A point with * is interpolated, which is least sure for the lowest branches, and can make a real mode imaginary. The moments make some equivalent directions unlike. Each line is only one of those, and its indices don't say which.", "The remaining notes are on the crystal's structure and ground state.", "A real form can lie above another if it is made at high pressure or temperature. DFT can also misrank two forms, as r²SCAN puts rutile above anatase, and hcp Co above bcc."], "caution": "The crystal's structure or ground state is in some doubt; see the notes after the results.", "values": {"has_imaginary_modes": false, "highest_frequency_cm-1": 362, "optical_frequencies_at_gamma_cm-1": [125, 127, 129, 136, 142, 143, 149, 149, 152, 209, 210, 211, 231, 235, 237, 241, 262, 265, 269, 271, 272, 272, 274, 282, 295, 296, 297, 315, 333, 335, 347, 347, 352], "frequencies_at_zone_boundary_cm-1": {"X": [77, 80, 82, 82, 125, 127, 137, 138, 146, 146, 152, 152, 200, 204, 214, 215, 246, 247, 248, 252, 261, 262, 264, 269, 282, 284, 285, 285, 291, 298, 320, 322, 329, 337, 342, 360], "M": [113, 113, 113, 113, 124, 124, 127, 127, 135, 135, 139, 139, 199, 199, 201, 201, 224, 224, 230, 230, 266, 266, 268, 268, 280, 280, 284, 284, 304, 304, 319, 319, 330, 330, 351, 351], "R": [124, 124, 124, 124, 131, 131, 131, 131, 146, 146, 146, 146, 182, 182, 182, 182, 204, 204, 204, 204, 282, 282, 282, 282, 288, 288, 288, 288, 294, 294, 294, 294, 344, 344, 344, 344]}, "dispersion_cm-1": {"(ζ, 0, 0)": {"ζ = 0": [0, 0, 0, 125, 127, 129, 136, 142, 143, 149, 149, 152, 209, 210, 211, 231, 235, 237, 241, 262, 265, 269, 271, 272, 272, 274, 281, 295, 296, 297, 315, 333, 335, 347, 347, 352], "ζ = 1/4*": [39, 39, 75, 113, 120, 132, 141, 143, 144, 144, 147, 151, 205, 208, 210, 227, 237, 241, 246, 258, 266, 269, 274, 277, 278, 279, 283, 285, 289, 304, 320, 326, 339, 345, 352, 357], "ζ = 1/2": [78, 78, 82, 82, 124, 124, 140, 140, 148, 148, 150, 150, 205, 205, 216, 216, 245, 245, 255, 255, 264, 264, 266, 266, 284, 284, 288, 288, 297, 297, 330, 330, 336, 336, 362, 362]}, "(ζ, ζ, 0)": {"ζ = 0": [0, 0, 0, 125, 127, 129, 136, 142, 143, 149, 149, 152, 209, 210, 211, 231, 235, 237, 241, 262, 265, 269, 271, 272, 272, 274, 281, 295, 296, 297, 315, 333, 335, 347, 347, 352], "ζ = 1/4*": [56, 61, 94, 119, 126, 129, 129, 140, 142, 144, 147, 148, 200, 207, 210, 220, 233, 238, 248, 253, 262, 264, 269, 276, 277, 278, 282, 284, 293, 319, 328, 331, 332, 348, 353, 354], "ζ = 1/2": [113, 113, 113, 113, 123, 123, 123, 123, 138, 138, 138, 138, 201, 201, 201, 201, 229, 229, 229, 229, 267, 267, 267, 267, 280, 280, 280, 280, 320, 320, 320, 320, 352, 352, 352, 352]}, "(ζ, ζ, ζ)": {"ζ = 0": [0, 0, 0, 125, 127, 129, 136, 142, 143, 149, 149, 152, 209, 210, 211, 231, 235, 237, 241, 262, 265, 269, 271, 272, 272, 274, 281, 295, 296, 297, 315, 333, 335, 347, 347, 352], "ζ = 1/4*": [72, 74, 107, 127, 128, 130, 134, 135, 136, 139, 144, 146, 196, 203, 205, 213, 228, 230, 238, 242, 262, 267, 268, 271, 278, 282, 285, 288, 290, 317, 323, 327, 333, 344, 347, 350], "ζ = 1/2": [124, 124, 124, 124, 131, 131, 131, 131, 146, 146, 146, 146, 182, 182, 182, 182, 204, 204, 204, 204, 282, 282, 282, 282, 288, 288, 288, 288, 294, 294, 294, 294, 344, 344, 344, 344]}}, "density_of_states": {"bin_width_cm-1": 20, "percent_of_modes": [0, 0, 1, 2, 3, 5, 13, 9, 0, 3, 8, 7, 4, 13, 11, 4, 7, 8, 0]}, "mean_frequency_cm-1": 224, "mean_frequency_by_element_cm-1": {"Rh": 142, "S": 265}, "debye_temperature_of_the_mean_frequency_K": 429, "widest_gap_cm-1": 30, "branch_groups": [{"branches": 12, "range_cm-1": [0, 152], "kinetic_energy_percent": {"Rh": 85, "S": 15}}, {"branches": 24, "range_cm-1": [182, 362], "kinetic_energy_percent": {"S": 93}}], "zero_point_energy_meV_per_atom": 41.6, "vibrational_free_energy_meV_per_atom": {"50 K": 41, "100 K": 39, "200 K": 26, "298 K": 3, "600 K": -108, "1000 K": -314}, "vibrational_entropy_J_per_K_mol_atoms": {"50 K": 1.5, "100 K": 6.8, "200 K": 18.0, "298 K": 26.5, "600 K": 43.0, "1000 K": 55.5}, "isochoric_heat_capacity_J_per_K_mol_atoms": {"50 K": 3.9, "100 K": 11.8, "200 K": 19.9, "298 K": 22.4, "600 K": 24.3, "1000 K": 24.7}, "isochoric_specific_heat_at_298_K_J_per_g_K": 0.403, "mean_on_site_force_constant_N_per_m": {"Rh": 135, "S": 140}, "rms_displacement_along_one_axis_at_298_K_Å": {"Rh": 0.074, "S": 0.077}, "rms_displacement_along_one_axis_at_0_K_Å": {"Rh": 0.036, "S": 0.047}}, "structure": {"cell": {"a": 5.739}, "sites": [["Rh", "4a", 0, 0, 0], ["S", "8c", 0.3926, 0.3926, 0.3926]], "relaxed_in": "r²SCAN", "starting_structure": "a calculated one from the Materials Project"}, "ground_state": {"method": "r²SCAN", "program": "dft", "energy_above_hull_meV_per_atom": 91, "magnetic_order": "antiferromagnetic", "kind_of_order_is_decided_in_this_method": false}, "notes_on_the_results": {"notes": ["The zone's boundary is listed only where a wave doubles the cell. The softest mode there has 66% of its kinetic energy on Rh and 34% on S, and moves the atoms mostly across the wavevector.", "The forces are those of its calculated antiferromagnetic order at 0 K.", "The remaining notes are on the crystal's structure and ground state.", "The crystal lies 91 meV per atom above another structure of this formula, one built by analogy with a form of IrS₂, in space group Pnma.", "The magnetic order is undecided, since the lowest states are too close to rank with confidence. DFT often gives a metal weak moments that the real one lacks, so this one's may not be real.", "In its magnetic order, a distortion strains the crystal by up to 0.3%, which is averaged out in the structure that is given.", "The ground state leaves out spin–orbit coupling, which is strong on Rh, and can change or remove the moments, and with them the order and any gap."]}, "run_times": {"this_property": ["r²SCAN single point, 83 runs (spin-polarised): from 50 s (24 atoms, 192 k-points) to 7.9 min (48 atoms, 96 k-points) on 16 vCPUs (Intel Xeon), summing to 5.2 h.", "phonopy, phonon spectrum and thermal properties from given force constants (12 atoms): 2 s on 4 vCPUs (AMD EPYC).", "phonopy, phonon density of states from given force constants (12 atoms): 2 s on 4 vCPUs (AMD EPYC).", "phonopy, phonon dispersion from given force constants (12 atoms): 1 s on 4 vCPUs (AMD EPYC).", "Together these used 83 vCPU-hours."]}}